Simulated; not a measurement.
{"formula": "SrPbO3", "space_group": "Pnma", "property": "an insulator's gap by GW with its levels iterated, and r²SCAN's screening held", "method": {"name": "evGW₀, starting from the crystal as relaxed in r²SCAN", "program": "VASP 6.6.1; our DFT code", "as_run": ["evGW₀, by VASP on top of our DFT code's G₀W₀, on the structure that r²SCAN relaxed in our DFT code, without spin–orbit coupling or phonons. The levels in G are iterated, while the orbitals and the screening stay r²SCAN's."], "by_quantity": ["band gap, least direct gap: evGW₀"], "in_general": "The quasiparticle levels are put back into the Green's function until they reproduce themselves, while the orbitals and the screening stay r²SCAN's. That suits s and p semiconductors, and fails where r²SCAN's bands are poor. Spin–orbit coupling and phonons are left out. On nine simple solids it missed measured gaps, with phonons' effect removed, by 0.1 eV on average and 0.4 at worst. Our DFT code calculates the first step and VASP the further cycles. Our own scripts extrapolate the first step in plane waves and k-points, add the cycles' change, and interpolate onto denser bands."}, "notes": ["evGW₀, by VASP on top of our DFT code's G₀W₀, on the structure that r²SCAN relaxed in our DFT code, without spin–orbit coupling or phonons. The levels in G are iterated, while the orbitals and the screening stay r²SCAN's."], "caution": "Some of these results are doubtful; see the notes after them.", "values": {"band_gap_by_evGW₀_in_eV": 1.66, "least_direct_gap_by_evGW₀_in_eV": 1.66}, "structure": {"cell": {"a": 6.013, "b": 8.355, "c": 5.876}, "sites": [["Sr", "4c", 0.0491, 0.25, 0.4875], ["Pb", "4a", 0, 0, 0], ["O", "4c", 0.4639, 0.25, 0.597], ["O", "8d", 0.2045, 0.5511, 0.7016]], "relaxed_in": "r²SCAN", "starting_structure": "a measured one from the Crystallography Open Database"}, "notes_on_the_results": {"notes": ["Band gap by evGW₀: 1.66 eV, direct, at Γ. Other k-points, in another valley or along a flat band, lie so near an edge in energy that whether the gap is direct is too close to tell. Taken at face value, the valence band is 0.02 eV lower at a point near k = (0, 0.33, 0) than at Γ. Here k is in the reciprocal axes of the conventional cell.", "Between the two edge states r²SCAN gives a gap of 1.00 eV, one step of GW from it gives 1.57 and evGW₀ gives 1.66.", "One step keeps only the share Z of the correction, 0.72 at the top and 0.75 at the bottom, and iterating the levels restores part of the rest.", "Convergence: the first step is our DFT code's, extrapolated in its k-mesh and basis, with a remainder that is fitted to higher cutoffs in small cells. What the cycles add to it is VASP's, on 4 k-points with the screening cut off at 100 eV. The numerical error is about ±0.08 eV, its largest part from the first step's extrapolations.", "Spin–orbit coupling changes r²SCAN's gap by under 0.02 eV, which isn't included."], "on_the_method": {"caveats": ["The numerical error is about ±0.08 eV, its largest part from the first step's extrapolations."], "uncertainty_of_the_calculation": {"band gap": "0.08 eV"}}}, "run_times": {"this_calculation": ["Our DFT code, G₀W₀@r²SCAN quasiparticle energies with their ground state, 2 runs (20 atoms): 26 s (3×3×3 k-mesh, 754 bands, 100 eV screening cutoff) and 1.9 min (2 k-points, 2,910 bands, 260 eV screening cutoff) on 16 vCPUs.", "Our DFT code, G₀W₀@r²SCAN quasiparticle energies with their ground state (20 atoms, 54 k-points, 754 bands, 100 eV screening cutoff): 39 s on 60 vCPUs (AMD EPYC).", "Our DFT code, G₀W₀@r²SCAN quasiparticle energies with their ground state, 3 runs (20 atoms, 2 k-points): from 13 s (754 bands, 100 eV screening cutoff) to 50 s (1,521 bands, 165 eV screening cutoff) on 4 vCPUs (Intel Xeon), summing to 89 s.", "Our DFT code, r²SCAN single point with band energies (20 atoms, 36 k-points, bands at 14 k-points): 15 s on 4 vCPUs (Intel Xeon).", "Our DFT code, r²SCAN+SOC single point with band energies (20 atoms, 36 k-points, with a search for the band edges over many further k-points): 23 s on 16 vCPUs (AMD EPYC)."]}}